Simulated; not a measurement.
{"formula": "CuNb3O8", "space_group": "P2_1/c", "property": "cell", "units": {"volume": "Å³ per atom", "a": "Å", "b": "Å", "c": "Å", "β": "degrees"}, "notes": ["A calculated cell leaves out zero-point and thermal expansion, unless its method names them.", "The starting structure is a calculated one from the Materials Project, with 48 atoms in the primitive cell.", "A method without structure_from relaxed the crystal itself. Its time sums all of its runs on this crystal, with any search of magnetic orders. A method with structure_from starts from that ground state, whose runs its time leaves out, and so does one with relaxed_again_from, which then relaxes the crystal by its own method. Runs on elements and free atoms, which many crystals share, are mostly left out too. Machines differ, so like runs' times can differ severalfold. K-points are counted before symmetry."], "calculated": {"the local density approximation": [{"method": "LDA", "program": "our DFT code", "values": {"volume": 11.04, "a": 7.392, "b": 4.997, "c": 15.052, "β": 107.58}, "vCPU_hours": 1.1, "longest_run": "Our DFT code, LDA single point with band energies (48 atoms, 50 k-points, bands at 93 k-points): 49 s on 16 vCPUs (AMD EPYC)"}], "GGAs": [{"method": "AM05", "program": "VASP 6.6.1", "values": {"volume": 11.5, "a": 7.517, "b": 5.033, "c": 15.281, "β": 107.38}}, {"method": "BLYP", "program": "our DFT code", "values": {"volume": 12.45, "a": 7.754, "b": 5.119, "c": 15.705, "β": 106.54}, "vCPU_hours": 1.6, "longest_run": "Our DFT code, BLYP single point with band energies (48 atoms, 40 k-points, bands at 102 k-points): 2.5 min on 16 vCPUs (Intel Xeon)"}, {"method": "PBE", "program": "VASP 6.6.1", "values": {"volume": 11.93, "a": 7.624, "b": 5.077, "c": 15.473, "β": 107.07}}, {"method": "PBE", "program": "our DFT code", "values": {"volume": 11.93, "a": 7.626, "b": 5.074, "c": 15.478, "β": 107.04}, "vCPU_hours": 1.7, "longest_run": "Our DFT code, PBE single point with band energies (48 atoms, 40 k-points, bands at 101 k-points): 2.0 min on 16 vCPUs (Intel Xeon)"}, {"method": "PBEsol", "program": "our DFT code", "values": {"volume": 11.39, "a": 7.483, "b": 5.032, "c": 15.224, "β": 107.46}, "vCPU_hours": 1.4, "longest_run": "Our DFT code, PBEsol relaxation (48 atoms, 36 k-points, 7 steps): 69 s on 16 vCPUs (Intel Xeon)"}, {"method": "PBEsol", "program": "VASP 6.6.1", "values": {"volume": 11.4, "a": 7.482, "b": 5.036, "c": 15.218, "β": 107.44}}, {"method": "revPBE", "program": "our DFT code", "values": {"volume": 12.28, "a": 7.729, "b": 5.088, "c": 15.651, "β": 106.67}, "vCPU_hours": 1.4, "longest_run": "Our DFT code, revPBE relaxation (48 atoms, 36 k-points, 9 steps): 85 s on 16 vCPUs (Intel Xeon)"}, {"method": "RPBE", "program": "our DFT code", "values": {"volume": 12.44, "a": 7.771, "b": 5.094, "c": 15.724, "β": 106.45}, "vCPU_hours": 1.8, "longest_run": "Our DFT code, RPBE single point with band energies (48 atoms, 40 k-points, bands at 102 k-points): 2.2 min on 16 vCPUs (Intel Xeon)"}], "GGAs with dispersion forces": [{"method": "BEEF-vdW", "program": "VASP 6.6.1", "values": {"volume": 12.16, "a": 7.673, "b": 5.099, "c": 15.587, "β": 106.8}}, {"method": "optB86b-vdW", "program": "VASP 6.6.1", "values": {"volume": 11.61, "a": 7.528, "b": 5.067, "c": 15.306, "β": 107.28}}, {"method": "optB88-vdW", "program": "VASP 6.6.1", "values": {"volume": 11.73, "a": 7.552, "b": 5.085, "c": 15.354, "β": 107.2}}, {"method": "PBE+D3", "program": "our DFT code", "values": {"volume": 11.61, "a": 7.536, "b": 5.056, "c": 15.313, "β": 107.26}, "vCPU_hours": 1.1, "longest_run": "Our DFT code, PBE+D3 single point with band energies (48 atoms, 48 k-points, bands at 102 k-points): 1.8 min on 16 vCPUs (AMD EPYC)"}, {"method": "rev-vdW-DF2", "program": "VASP 6.6.1", "values": {"volume": 11.65, "a": 7.536, "b": 5.071, "c": 15.32, "β": 107.26}}, {"method": "revPBE+D3", "program": "our DFT code", "values": {"volume": 11.59, "a": 7.532, "b": 5.056, "c": 15.296, "β": 107.19}, "vCPU_hours": 1.7, "longest_run": "Our DFT code, revPBE+D3 single point with band energies (48 atoms, 48 k-points, bands at 102 k-points): 2.9 min on 16 vCPUs (AMD EPYC)"}, {"method": "rVV10", "program": "VASP 6.6.1", "values": {"volume": 11.98, "a": 7.61, "b": 5.118, "c": 15.444, "β": 107.1}}, {"method": "vdW-DF-cx", "program": "VASP 6.6.1", "values": {"volume": 11.47, "a": 7.491, "b": 5.051, "c": 15.244, "β": 107.37}}, {"method": "vdW-DF2", "program": "VASP 6.6.1", "values": {"volume": 12.6, "a": 7.756, "b": 5.176, "c": 15.732, "β": 106.69}}, {"method": "vdW-DF3-opt2", "program": "VASP 6.6.1", "values": {"volume": 11.57, "a": 7.516, "b": 5.065, "c": 15.284, "β": 107.3}}], "meta-GGAs": [{"method": "LAK", "program": "VASP 6.6.1", "values": {"volume": 12.0, "a": 7.639, "b": 5.079, "c": 15.521, "β": 106.95}}, {"method": "MS2", "program": "VASP 6.6.1", "values": {"volume": 11.52, "a": 7.519, "b": 5.041, "c": 15.292, "β": 107.38}}, {"method": "revTPSS", "program": "VASP 6.6.1", "values": {"volume": 11.57, "a": 7.516, "b": 5.062, "c": 15.315, "β": 107.55}}, {"method": "r²SCAN", "program": "our DFT code", "values": {"volume": 11.56, "a": 7.523, "b": 5.047, "c": 15.314, "β": 107.35}, "vCPU_hours": 0.91, "longest_run": "Our DFT code, r²SCAN single point with band energies (48 atoms, 48 k-points, bands at 102 k-points): 53 s on 16 vCPUs (AMD EPYC)"}, {"method": "r²SCAN", "program": "VASP 6.6.1", "values": {"volume": 11.57, "a": 7.524, "b": 5.047, "c": 15.317, "β": 107.35}}, {"method": "r²SCAN+D3", "program": "our DFT code", "values": {"volume": 11.43, "a": 7.488, "b": 5.036, "c": 15.252, "β": 107.43}, "vCPU_hours": 1.2, "longest_run": "Our DFT code, r²SCAN+D3 single point (48 atoms, 18 k-points, spin-polarised): 58 s on 16 vCPUs (AMD EPYC)"}, {"method": "r²SCAN+D4", "program": "our DFT code", "values": {"volume": 11.47, "a": 7.5, "b": 5.038, "c": 15.274, "β": 107.41}, "vCPU_hours": 1.2, "longest_run": "Our DFT code, r²SCAN+D4 single point (48 atoms, 96 k-points): 84 s on 16 vCPUs (AMD EPYC)"}, {"method": "r²SCAN+rVV10", "program": "our DFT code", "values": {"volume": 11.43, "a": 7.485, "b": 5.038, "c": 15.245, "β": 107.43}, "vCPU_hours": 2.3, "longest_run": "Our DFT code, r²SCAN+rVV10 single point with band energies (48 atoms, 48 k-points, bands at 103 k-points): 2.6 min on 16 vCPUs (AMD EPYC)"}, {"method": "SCAN", "program": "VASP 6.6.1", "values": {"volume": 11.5, "a": 7.51, "b": 5.04, "c": 15.282, "β": 107.35}}], "hybrid functionals": [{"method": "B3LYP", "program": "our DFT code", "values": {"volume": 12.19, "a": 7.671, "b": 5.092, "c": 15.635, "β": 106.63}, "vCPU_hours": 11, "longest_run": "Our DFT code, B3LYP single point (48 atoms, 18 k-points, spin-polarised): 5.1 min on 32 vCPUs (AMD EPYC)"}, {"method": "HSE06", "program": "our DFT code", "values": {"volume": 11.75, "a": 7.575, "b": 5.041, "c": 15.449, "β": 107.02}, "vCPU_hours": 9.7, "longest_run": "Our DFT code, HSE06 single point (48 atoms, 18 k-points, spin-polarised): 7.9 min on 32 vCPUs (Intel Xeon)"}, {"method": "HSE06+D3", "program": "our DFT code", "values": {"volume": 11.39, "a": 7.484, "b": 5.011, "c": 15.268, "β": 107.3}, "vCPU_hours": 14, "longest_run": "Our DFT code, HSE06+D3 single point (48 atoms, 18 k-points, spin-polarised): 8.4 min on 32 vCPUs (Intel Xeon)"}, {"method": "HSEsol", "program": "our DFT code", "values": {"volume": 11.37, "a": 7.479, "b": 5.007, "c": 15.264, "β": 107.29}, "vCPU_hours": 31, "longest_run": "Our DFT code, HSEsol relaxation (48 atoms, 18 k-points, 10 steps): 19 min on 32 vCPUs (AMD EPYC)"}, {"method": "PBE0", "program": "our DFT code", "values": {"volume": 11.75, "a": 7.573, "b": 5.041, "c": 15.449, "β": 107}, "vCPU_hours": 12, "longest_run": "Our DFT code, PBE0 single point (48 atoms, 18 k-points, spin-polarised): 5.7 min on 32 vCPUs (AMD EPYC)"}, {"method": "r²SCAN0", "program": "our DFT code", "values": {"volume": 11.55, "a": 7.52, "b": 5.025, "c": 15.355, "β": 107.21}, "vCPU_hours": 11, "longest_run": "Our DFT code, r²SCAN0 single point (48 atoms, 18 k-points, spin-polarised): 6.0 min on 32 vCPUs (AMD EPYC)"}, {"method": "r²SCANh", "program": "our DFT code", "values": {"volume": 11.56, "a": 7.525, "b": 5.037, "c": 15.331, "β": 107.26}, "vCPU_hours": 14, "longest_run": "Our DFT code, r²SCANh single point (48 atoms, 18 k-points, spin-polarised): 12 min on 32 vCPUs (AMD EPYC)"}]}, "without_a_value": [{"methods": ["r²SCAN in ABINIT"], "why": "It gave no result. Our own script stopped ABINIT's run of band energies, because its log had been silent for 30 minutes. But ABINIT logs only the first k-point of such a run, so it was probably still working. That is listed as an error, though the stop was ours."}, {"methods": ["r²SCAN-L in VASP"], "why": "Our set-up doesn't run it."}, {"methods": ["OFR2 in VASP"], "why": "Our set-up doesn't run it."}]}